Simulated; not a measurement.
{"formula": "PaWO4", "space_group": "I-4m2", "property": "effective masses", "method": {"name": "r²SCAN+U without spin–orbit coupling or phonons, as the bare bands' conductivity masses, averaged over each edge's carriers at 300 K", "program": "The DFT code and BoltzTraP2 26.3.1"}, "notes": ["A carrier's mass is the harmonic mean over directions.", "The distance to the next band is the least at one k-point, among the states within 0.1 eV of the edge.", "The masses are averaged over magnetic domains.", "The moments are held in their order, which a real crystal may have lost at 300 K. Another order, even of nearly the same energy, can halve or double a heavy mass.", "Values are capped at 50 mₑ. A heavier mass is only rough, and the interpolation's noise can make it far too light.", "These masses can depend strongly on the U, and with the same U two codes differed by a quarter in one of our tests. Real carriers in such a crystal may hop as small polarons, which are left out.", "In reality an actinide's 5f bands are much changed by spin–orbit coupling and by correlation, which are left out, so the figures for any edge that is made of them are only a rough guide.", "The remaining notes are on the crystal's structure and ground state.", "Few compounds of Pa have been made, so a missing competing phase is likelier than usual.", "The gap in r²SCAN+U may be too narrow, but a U on Mo or W can also open a gap in a crystal that is really a metal.", "The magnetic orders were compared without spin–orbit coupling, which is strong on W, and can change which is lowest.", "r²SCAN+U can choose the wrong magnetic order, or give one to a crystal that really has none."], "caution": "Some of these results are doubtful; see the notes after them.", "values": {"electron_mass_mₑ": 42, "electron_masses_by_direction_mₑ": {"in the ab plane": 33, "along c": "over 50"}, "electron_density_of_states_mass_mₑ": 36, "effective_density_of_conduction_states_at_300_K_per_cm3": 5.3e+21, "distance_to_the_next_conduction_band_of_its_spin_eV": 0.0, "hole_mass_mₑ": 3.2, "hole_masses_by_direction_mₑ": {"in the ab plane": 2.2, "along c": 38}, "hole_density_of_states_mass_mₑ": 5.4, "effective_density_of_valence_states_at_300_K_per_cm3": 3.1e+20, "distance_to_the_next_valence_band_of_its_spin_eV": 0.27}, "structure": {"cell": {"a": 4.284, "c": 10.063}, "sites": [["Pa", "2a", 0, 0, 0], ["W", "2c", 0, 0.5, 0.25], ["O", "4e", 0, 0, 0.2169], ["O", "4f", 0, 0.5, 0.0395]], "relaxed_in": "r²SCAN+U (U = 3 eV on W)", "starting_structure": "a calculated one from the Alexandria database"}, "ground_state": {"method": "r²SCAN+U", "program": "dft", "energy_above_hull_meV_per_atom": 219, "magnetic_order": "antiferromagnetic"}, "notes_on_the_results": {"notes": ["Electrons: 33.3 mₑ in the ab plane and 87 along c, with a harmonic mean of 42.0. Their density-of-states mass, with all bands and valleys, is 35.6 mₑ. At the edge's own wavevector, the next band of its spin lies 0.10 eV higher. Among the states within 0.1 eV of the edge, that vertical distance falls to zero.", "HSE06 puts a band edge in another valley, so the masses may differ from these.", "The magnetic cell is twice as large as the crystal's primitive cell. That folds the bands, so the next band can be the same one, brought from another wavevector.", "The remaining notes are on the crystal's structure and ground state.", "The lowest calculated mixture of competing phases rests on the fitted energy of W, with which that metal's compounds are usually off by 0.1 eV for each of its atoms, and seldom by over 0.3. Alloys and other metal-rich compounds of W are left out in r²SCAN+U, and one of them might lower the mixture."], "on_the_method": {"known_error": "We have no test on magnets or on bands as narrow as its electrons' and holes', whose masses depend strongly on the functional and the U, and whose real carriers often hop as small polarons."}}, "run_times": {"this_property": ["r²SCAN+U single point with band energies, 5 runs (12 atoms, 192 k-points, spin-polarised): from 38 s (bands at 62 k-points) to 82 s (bands at 320 k-points) on 16 vCPUs (Intel Xeon), summing to 5.2 min.", "r²SCAN+U single point with band energies (12 atoms, 192 k-points, bands at 1 k-point, spin-polarised): 2.4 min on 4 vCPUs (Intel Xeon).", "BoltzTraP2, band interpolation and Boltzmann transport (12 atoms, 18 bands, 326 irreducible k-points): 12 s on 4 vCPUs (Intel Xeon).", "Together these used 94 vCPU-minutes."]}}